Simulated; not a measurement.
{"material": "amorphous SiO₂/largely crystalline HfO₂ with an oxide layer of 50% Po and 50% Y, at 3.6×10¹⁴ cations/cm²", "family": "thinner and thicker dipole layers between amorphous silica and largely crystalline hafnia", "design": {"dopant": "Y", "codopant": "Po", "share": 50, "cations": 4}, "added_cations_1e14_per_cm2": {"Po": 1.81, "Y": 1.81}, "method": "Learned potentials made this structure. NEP89 quenched the two films, and PET-MAD relaxed them, and then, with every mass set to 25 u, melted the middle of the stack at 5000 K, held it at 3200 K for 4.5 ps, cooled it to 1400 K in 9 ps and then to 100 K, and relaxed it. r²SCAN at 500 eV (PAW, Γ point, dipole correction) then relaxed it for up to 12 steps, towards 0.12 eV/Å. Atoms tagged 0 stayed where the potentials put them, and those tagged 2 moved as one body. The undoped stacks' and crystalline oxides' values were calculated beforehand in the DFT code, with the same PAW files. A threshold shift is the vacuum step of a blank, which is the same stack with a layer of HfO₂, less this stack's. The blank's layer has as many cations as this one. What HSE06 adds to the blank is taken from a blank with eight. No cell was tested for whether bonds still join the silica to the hafnia.", "check_against_measurements": "At this dose the method failed its check. With La, Al and Y, mean shifts from the blank were 0.165 V off, where predicting no shift gives 0.166, though the three came out in the measured order. From the stack with no layer, which wasn't the check's zero, they were 0.05 V off. The measured values were interpolated or scaled from other doses, and the other elements and quantities are unchecked at this one. No measured shift was compared for Po. Measured with Y alone, in other stacks: −0.14 V for 0.1 nm of its oxide, and −0.22 V for 0.7 nm (Zheng et al., IEEE Transactions on Electron Devices, 2022).", "limits": "There is no silicon channel, gate metal or fixed charge, and the layer was put at the interface by hand. The potentials have no explicit long-range electrostatics. PET-MAD's energies favour large dipoles more than r²SCAN's do, so it probably exaggerates differences between layers. The slab's free faces can set its gap. The melt's height is fixed by an assumed volume for each oxide, which the added thickness mostly repeats.", "note": "This is one small glass. Its step scatters from glass to glass by 0.6 to 1.2 V, depending on the layer, so only the mean of many is a prediction. A state's shares are as the DFT code divides it among the atoms, and another division would give other shares.", "zero_of_the_shifts": "The blank only adds HfO₂ to HfO₂, which should shift nothing, yet its vacuum step lies 0.21 ± 0.05 V from that of the stack with no layer, for an unknown cause. So the zero of these shifts is unsure by about that much, and those from the blank were mostly more negative than the measured ones.", "threshold_shift_of_all_cells_V": {"mean": -0.517, "standard_error": 0.073, "cells": 127, "mean_from_the_stack_with_no_layer": -0.297}, "r2SCAN": {"vacuum_step_hafnia_less_silica_eV": -1.254, "slab_gap_eV": 3.619, "highest_filled_state_shares": {"O": 0.96, "Si": 0.0, "Hf": 0.04, "Po": 0.0, "Y": 0.0}, "lowest_empty_state_shares": {"O": 0.41, "Si": 0.01, "Hf": 0.4, "Po": 0.18, "Y": 0.0}, "threshold_shift_V": -0.256, "largest_force_left_eV_per_angstrom": 0.06, "dopants": {"Po": {"effective_coordination_number": 3.49, "oxygen_bond_angstrom": 2.043, "share_of_its_oxygens_on_Si": 0.29, "share_of_its_oxygens_on_Hf": 0.71}, "Y": {"effective_coordination_number": 4.43, "oxygen_bond_angstrom": 2.24, "share_of_its_oxygens_on_Si": 0.82, "share_of_its_oxygens_on_Hf": 0.64}}, "Si_O_Si_bridges": 41, "oxygens_on_one_Si": 14, "O_O_bonds": 0}, "structure_from_the_learned_potentials": {"cell_angstrom": [10.5, 10.5, 28.0], "elements": "O O O O O O Si O Si Si Si O O O O O Si Si Si O O O O O O Si Si Si O O O Si O O O O Si O O O O Si O O O O Si Si O O Si Si O O Si O O O O O Si Si Si Si O O O Si O O O Si O O Hf O O Hf O Hf O O O Hf O Hf O O O O Hf O Hf Hf Hf Hf O O O O O O Hf O O O Hf O Hf O O O O Hf O O Hf Hf O O O Hf O O Hf O Hf O O O Hf Hf O O O Hf Hf O O O O Hf O O O O Po O O Y Po Y O O O", "tags": "10111001101101000101001001100010000101111001000010001111001111100101010121112212222122111221211121121122211112112222121221122112211122122111222111111111111", "positions_angstrom": [[7.947, 2.581, 10.056], [5.072, 6.774, 6.591], [5.58, 6.191, 10.107], [7.647, 4.491, 11.638], [1.614, 0.008, 12.155], [7.881, 7.636, 6.254], [1.552, 8.604, 6.596], [6.384, 8.45, 11.215], [4.16, 5.446, 9.912], [4.148, 9.952, 6.429], [0.394, 9.523, 11.617], [1.147, 6.796, 9.706], [2.979, 3.093, 6.498], [3.272, 2.752, 12.724], [3.766, 5.393, 8.321], [9.77, 1.144, 8.686], [4.413, 2.364, 6.73], [2.064, 7.422, 10.856], [8.202, 1.289, 9.089], [4.23, 3.963, 10.521], [1.189, 4.68, 8.08], [5.832, 3.13, 6.422], [4.071, 10.133, 12.835], [2.469, 7.542, 7.461], [9.342, 5.638, 5.533], [2.137, 6.186, 14.964], [4.2, 10.198, 14.47], [9.357, 4.074, 5.979], [6.7, 7.83, 8.445], [0.802, 9.751, 7.46], [9.835, 4.86, 9.969], [0.252, 5.694, 8.941], [4.373, 0.968, 5.881], [9.897, 6.681, 7.94], [2.63, 5.498, 5.998], [0.956, 8.0, 11.916], [3.447, 0.871, 8.883], [8.23, 2.062, 12.735], [0.423, 9.807, 10.019], [5.881, 2.444, 11.823], [9.674, 5.82, 12.358], [7.42, 2.819, 6.702], [1.883, 1.278, 8.7], [5.086, 4.613, 13.017], [0.444, 3.66, 5.891], [4.423, 2.023, 8.318], [1.805, 4.212, 6.623], [0.62, 0.262, 8.699], [8.608, 5.287, 14.728], [3.784, 10.035, 8.021], [9.432, 7.019, 6.4], [6.34, 7.835, 6.868], [3.04, 8.736, 10.731], [8.124, 6.76, 10.383], [6.675, 7.408, 10.018], [0.672, 6.159, 14.316], [8.34, 2.939, 5.293], [7.462, 1.465, 7.635], [3.175, 6.227, 10.996], [3.708, 0.687, 10.471], [4.545, 3.405, 12.024], [8.8, 5.476, 11.058], [9.951, 5.252, 13.835], [3.541, 6.37, 7.046], [8.438, 3.956, 7.377], [7.685, 0.074, 9.997], [2.795, 9.296, 5.724], [7.445, 2.891, 11.563], [5.598, 9.187, 6.304], [9.514, 9.752, 12.413], [0.24, 7.899, 5.857], [3.102, 10.154, 11.553], [7.878, 3.011, 20.688], [1.517, 4.898, 18.233], [0.207, 6.542, 18.58], [0.273, 1.267, 14.792], [7.878, 10.012, 20.689], [4.04, 1.257, 21.186], [2.626, 4.676, 15.434], [1.374, 6.506, 22.281], [7.922, 1.259, 22.646], [10.406, 6.508, 20.887], [10.406, 3.008, 20.889], [6.939, 3.017, 17.216], [2.669, 4.757, 22.657], [1.375, 3.006, 22.281], [1.669, 8.042, 18.54], [4.224, 6.482, 17.206], [10.345, 1.287, 19.044], [7.922, 4.758, 22.644], [6.629, 3.006, 22.275], [9.711, 8.305, 19.154], [9.292, 4.757, 21.173], [0.145, 3.143, 18.306], [3.305, 4.52, 17.449], [5.867, 10.043, 18.867], [0.228, 1.257, 22.701], [9.656, 4.719, 19.096], [4.538, 1.017, 19.068], [5.482, 1.256, 22.707], [3.607, 1.101, 15.138], [3.426, 9.011, 15.208], [1.375, 10.006, 22.281], [0.228, 4.758, 22.703], [2.628, 6.51, 20.7], [4.457, 4.883, 19.093], [8.967, 2.409, 14.713], [4.834, 3.013, 17.144], [3.628, 1.253, 17.245], [10.404, 10.006, 20.89], [6.062, 6.665, 14.944], [4.617, 8.318, 19.059], [5.153, 10.006, 20.894], [6.629, 6.505, 22.274], [2.669, 1.26, 22.658], [5.482, 8.255, 22.706], [3.216, 8.385, 17.187], [9.292, 1.257, 21.174], [2.113, 2.638, 17.235], [2.627, 3.011, 20.698], [7.879, 6.51, 20.688], [5.628, 6.469, 18.606], [6.882, 5.184, 17.485], [2.67, 8.259, 22.655], [4.041, 8.256, 21.184], [9.599, 6.558, 17.01], [7.867, 6.555, 16.119], [5.482, 4.756, 22.706], [7.921, 8.258, 22.643], [10.045, 9.858, 16.978], [0.535, 9.832, 18.691], [6.982, 9.774, 16.107], [0.228, 8.255, 22.703], [5.153, 3.006, 20.894], [5.845, 10.092, 14.515], [6.629, 10.005, 22.276], [9.292, 8.256, 21.173], [2.29, 10.287, 17.618], [4.926, 9.952, 17.055], [1.947, 7.148, 16.217], [5.153, 6.506, 20.892], [4.04, 4.756, 21.185], [2.627, 10.013, 20.699], [7.028, 0.796, 17.63], [6.815, 8.157, 17.541], [8.275, 8.41, 15.265], [5.103, 6.624, 13.217], [3.154, 6.662, 13.794], [8.424, 0.39, 15.0], [7.367, 10.208, 12.02], [10.146, 9.722, 14.984], [2.031, 2.661, 14.429], [10.449, 3.684, 13.94], [7.085, 2.793, 15.378], [9.225, 2.953, 16.874]]}, "structure_after_r2SCAN": {"cell_angstrom": [10.5, 10.5, 28.0], "elements": "O O O O O O Si O Si Si Si O O O O O Si Si Si O O O O O O Si Si Si O O O Si O O O O Si O O O O Si O O O O Si Si O O Si Si O O Si O O O O O Si Si Si Si O O O Si O O O Si O O Hf O O Hf O Hf O O O Hf O Hf O O O O Hf O Hf Hf Hf Hf O O O O O O Hf O O O Hf O Hf O O O O Hf O O Hf Hf O O O Hf O O Hf O Hf O O O Hf Hf O O O Hf Hf O O O O Hf O O O O Po O O Y Po Y O O O", "tags": "10111001101101000101001001100010000101111001000010001111001111100101010121112212222122111221211121121122211112112222121221122112211122122111222111111111111", "positions_angstrom": [[7.995, 2.631, 9.982], [5.072, 6.774, 6.591], [5.592, 6.204, 10.121], [7.705, 4.458, 11.657], [1.771, -0.106, 12.145], [7.881, 7.636, 6.254], [1.552, 8.604, 6.596], [6.454, 8.434, 11.215], [4.211, 5.391, 9.893], [4.148, 9.952, 6.429], [0.514, 9.469, 11.584], [1.144, 6.79, 9.696], [2.979, 3.093, 6.498], [3.425, 2.56, 12.564], [3.766, 5.393, 8.321], [9.77, 1.144, 8.686], [4.413, 2.364, 6.73], [2.126, 7.336, 10.829], [8.202, 1.289, 9.089], [4.419, 3.908, 10.471], [1.189, 4.68, 8.08], [5.832, 3.13, 6.422], [4.293, 9.975, 12.684], [2.469, 7.542, 7.461], [9.342, 5.638, 5.533], [2.444, 6.043, 14.787], [4.51, 10.036, 14.294], [9.357, 4.074, 5.979], [6.7, 7.83, 8.445], [0.802, 9.751, 7.46], [9.837, 4.82, 9.926], [0.252, 5.694, 8.941], [4.373, 0.968, 5.881], [9.897, 6.681, 7.94], [2.63, 5.498, 5.998], [1.056, 7.945, 11.906], [3.447, 0.871, 8.883], [8.444, 2.013, 12.614], [0.491, 9.791, 10.006], [6.038, 2.315, 11.782], [9.797, 5.77, 12.29], [7.42, 2.819, 6.702], [1.883, 1.278, 8.7], [5.197, 4.43, 13.015], [0.444, 3.66, 5.891], [4.423, 2.023, 8.318], [1.805, 4.212, 6.623], [0.62, 0.262, 8.699], [8.958, 5.003, 14.646], [3.784, 10.035, 8.021], [9.432, 7.019, 6.4], [6.34, 7.835, 6.868], [3.129, 8.623, 10.658], [8.144, 6.723, 10.39], [6.708, 7.402, 10.01], [0.986, 6.01, 14.111], [8.34, 2.939, 5.293], [7.462, 1.465, 7.635], [3.164, 6.084, 10.959], [3.762, 0.624, 10.436], [4.701, 3.27, 11.951], [8.844, 5.439, 11.041], [10.252, 5.093, 13.68], [3.541, 6.37, 7.046], [8.438, 3.956, 7.377], [7.704, 0.104, 10.033], [2.795, 9.296, 5.724], [7.571, 2.844, 11.522], [5.598, 9.187, 6.304], [9.647, 9.698, 12.389], [0.24, 7.899, 5.857], [3.234, 10.034, 11.487], [8.295, 2.828, 20.447], [1.91, 4.704, 18.032], [0.606, 6.37, 18.332], [0.541, 1.132, 14.643], [8.294, 9.83, 20.448], [4.456, 1.075, 20.944], [2.935, 4.534, 15.23], [1.791, 6.324, 22.04], [8.338, 1.077, 22.405], [10.823, 6.326, 20.646], [10.822, 2.826, 20.648], [7.288, 2.851, 17.046], [3.085, 4.574, 22.416], [1.791, 2.824, 22.04], [2.054, 7.889, 18.365], [4.595, 6.306, 16.97], [10.728, 1.118, 18.82], [8.338, 4.576, 22.403], [7.045, 2.823, 22.034], [10.094, 8.115, 18.914], [9.708, 4.575, 20.932], [0.527, 2.973, 18.093], [3.684, 4.354, 17.215], [6.263, 9.868, 18.655], [0.645, 1.074, 22.46], [10.043, 4.555, 18.851], [4.927, 0.836, 18.844], [5.899, 1.073, 22.466], [3.965, 0.944, 14.956], [3.756, 8.852, 15.047], [1.791, 9.823, 22.04], [0.644, 4.575, 22.462], [3.045, 6.328, 20.458], [4.839, 4.709, 18.856], [9.278, 2.311, 14.562], [5.184, 2.843, 16.955], [3.991, 1.082, 17.041], [10.821, 9.824, 20.649], [6.44, 6.498, 14.74], [4.997, 8.148, 18.822], [5.569, 9.824, 20.653], [7.045, 6.323, 22.033], [3.086, 1.078, 22.417], [5.898, 8.073, 22.465], [3.569, 8.209, 16.999], [9.708, 1.075, 20.932], [2.464, 2.462, 16.975], [3.043, 2.829, 20.457], [8.296, 6.328, 20.447], [5.993, 6.294, 18.382], [7.258, 5.024, 17.289], [3.086, 8.076, 22.414], [4.458, 8.074, 20.943], [9.979, 6.413, 16.773], [8.222, 6.398, 15.944], [5.898, 4.574, 22.465], [8.337, 8.076, 22.402], [10.389, 9.708, 16.772], [0.9, 9.659, 18.467], [7.31, 9.618, 15.894], [0.644, 8.073, 22.462], [5.569, 2.824, 20.653], [6.164, 9.915, 14.263], [7.045, 9.823, 22.034], [9.709, 8.074, 20.932], [2.661, 10.124, 17.418], [5.315, 9.792, 16.827], [2.254, 6.964, 16.075], [5.57, 6.323, 20.651], [4.456, 4.574, 20.944], [3.043, 9.83, 20.458], [7.4, 0.628, 17.431], [7.18, 7.976, 17.317], [8.616, 8.262, 15.058], [5.397, 6.419, 13.086], [3.48, 6.605, 13.675], [8.702, 0.27, 14.824], [7.469, 10.167, 12.068], [10.419, 9.598, 14.796], [2.294, 2.489, 14.323], [10.777, 3.537, 13.702], [7.377, 2.625, 15.216], [9.55, 2.789, 16.69]]}, "run_times": ["melt and quench of 2 cells with the learned potential PET-MAD, 64 runs (155 atoms): 2,011 to 4,575 s each on 4 vCPUs (AMD EPYC, Intel Xeon).", "r²SCAN relaxation, 128 runs (155 atoms): 317 to 1,698 s each on 16 vCPUs (AMD EPYC, Intel Xeon).", "HSE06 single point, 4 runs (155 atoms): 602 to 861 s each on 16 vCPUs (AMD EPYC)."]}